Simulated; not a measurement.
{"subject": "A step of wet etching: the Ga–P bond of GaCl₂(H₂O)–PH₂, attacked in water by H₃PO₄, with 3 further water molecules", "context": "The cluster is a free molecule that stands for one site of GaP, with no lattice to hold it. A metal starts with at most four neighbours here, fewer than it has in many solids, and so may react far more easily than its film. Its levels include its uptake of water, which is taken to be fast, so they aren't like for like with a nonmetal's. It can take up only the case's own few waters, which it shares with any second metal, so it may still have too few. The etchant is met in hot phosphoric acid. Clusters and etchants are crossed systematically, so this needn't be a workable etch, and one step's rate isn't a film's etch rate.", "cluster_smiles": "[OH2]->[Ga:1]([Cl])([Cl])[PH2:2]", "etchant_smiles": "[OH:3]P(O)(O)=O", "numbered_atoms": "1 is the centre, 2 leaves it, and 3 or an atom like it attacks. Protons on N, O, S and halogens are free to move, so the names are of the starting forms.", "total_charge": 0, "method": {"search": "A learned potential (OrbMol-v2), with a correction for the solvent that we fitted to DFT, searched at random for the complexes, intermediates and saddles, with protons passing directly or by way of the other molecules. It kept only paths on which the named etchant breaks the named bond, though a water may bind the centre too, and which leave the cluster's other bonds whole. So an attack by another of the molecules, on another bond or on a capping group may be faster. Most of that search ran on a quicker network that we taught to copy the potential, which then refined the lowest. A second search tried more of the waters on each metal, and other ways of sharing them and their protons, at the minima and saddles of the likelier paths, and a third did so again at those that then seemed to decide the barrier. DFT converged those that seemed clearly lower, and ωB97M-V chose among them. B3LYP-D4 binds each of a metal's ligands about 10 kJ/mol more weakly than ωB97M-V. That, and its liking for H₃O⁺, were then allowed for in choosing those forms, the paths and the side wells. All structures are closed shells, so no path by way of radicals, or of the solid's own electrons and holes, was searched.", "structures_and_vibrations": "B3LYP-D4 in PySCF, in a C-PCM continuum of water with SMD's radii (but at least 2 Å for metals), then converged the lowest candidates, followed each saddle downhill to both its ends by relaxations in short steps, and gave the vibrations, by differences of its forces. Its basis is def2-SVP on H to F, and def2-TZVP on heavier atoms without the main groups' f functions, with diffuse functions on N, chalcogens and halogens. Every structure, vibration and energy here is from DFT or beyond. ", "energies": "Final energies are single points by PySCF, in the def2-TZVPD basis with density fitting, in SMD's continuum of water at 25 °C, with SMD18's radii for Br and I and at least 2 Å for each metal. Elements past Kr have def2's scalar-relativistic core potentials, and there is no other relativity, no spin–orbit coupling and no counterpoise correction. The second continuum is C-PCM, with 1.2 times the van der Waals radii (1.32 Å for H, and at least 2.4 Å for metals) and no surface tensions. The values in a vacuum are on the same structures. There most ions with two or more negative charges don't bind their last electrons, which only the basis holds in. CCSD(T) is a composite estimate of its basis limit in a vacuum, with ωB97M-V's solvation energy added: Hartree–Fock in quadruple zeta, MP2's correlation extrapolated from triple and quadruple zeta (both by PySCF), and Psi4's DLPNO-CCSD(T) less its local MP2 in triple zeta, with its normal cut-offs, but for a tight one on pairs and looser ones on triples. The bases are jun-cc-pV(n+d)Z for H, B to F and Al to Cl, cc-pwCVnZ for the d block, and aug-cc-pwCVnZ less its highest diffuse shell for the heavier p block, with core potentials from Cu on. The d block's outer cores and the heavier p block's d shells are correlated, and other cores are frozen. On 14 small reactions of ours, the local approximation was 0.014 eV (0.6% of their mean size) from canonical CCSD(T) on average, and at most 0.04 eV (3%), and bound every complex a little too weakly.", "charges_and_bond_orders": "Charges, Wiberg's bond orders (both in intrinsic atomic orbitals) and frontier levels are ωB97M-V's in SMD. Atoms are numbered by their lines in that point's own structure, and angles are in degrees.", "free_energies": "A free energy adds to each method's energy the zero-point and thermal terms of a rigid rotor and harmonic oscillator, with Grimme's free-rotor entropy for soft modes, at 1 mol/L. Each state is the lowest arrangement that was found for it, with no symmetry number or entropy of conformers, so values are for one bond. Changes of conformer and of hydrogen bonds, the moves of protons away from an intermediate's centre or within the reactants' and products' complexes, and a metal's uptake of water are all taken to be fast.", "barriers_and_rates": "The barrier is the largest rise in free energy along the path, from the separate reactants, their complex, or any intermediate that is reached before that rise's top. B3LYP-D4, with estimated thermal terms, judges which minima off the path are so reached. But where such a minimum seemed deep enough to raise the barrier, and its way in lay within about 30 kJ/mol of that top, ωB97M-V at 25 °C settles it for all methods. Every method's barrier is along the path that is lowest by ωB97M-V, which needn't be its own lowest. Rates are Eyring's, with no tunnelling or recrossing. The continuum is that of pure water at 25 °C at every temperature, which is a rough stand-in for a hot or concentrated bath, and its own entropy is counted in the energy. Bringing molecules together costs a gas's entropy here, so a barrier from the separate reactants probably grows too fast with temperature, by roughly 15 kJ/mol in 100 K, and these rates give no reliable activation energy."}, "known_errors": "These calculations missed their check against measurements, in every method. On 31 measured rates of molecules in water, ωB97M-V's barriers are 13 kJ/mol (17%) off on average, which is over a hundredfold in rate. It orders 49 of 53 clearly different pairs of molecules' rates rightly, but its differences are about as far off as the measured ones are large. Against 19 etch rates of Si, Ge and their compounds, each taken as one site's barrier, it's 27 kJ/mol (30%) off, and orders only 16 of 21 clear pairs rightly, so it doesn't predict selectivities. Its 22 activation energies are 30 kJ/mol (51%) too low on average. No molecule tested an oxidation, fluoride's attack on Si, or any bond of Si or Ge but Si–O, and nothing tested HfO₂, ZrO₂, a low-k film or any III–V compound but AlN. For metals, ωB97M-V's barriers are 15 kJ/mol (29%) too low on average for eight exchanges on dissolved Al and Ga. Against nine etch rates of metals' oxides they are 44 (54%) too low, and order only 8 of 14 clear pairs rightly. In our own tests, three new searches in place of the one, with an earlier and less thorough way of following them up, moved 102 barriers by 4 kJ/mol (6%) on average, 13 of them by over 10, and by at most 26. Converging and vibrating the structures again in a triple-zeta basis on every atom moved 21 smaller cases' barriers by 1.2 kJ/mol (1.4%) on average, and by at most 4. The forces leave out the grid's response. Adding it, on a finer grid, moved 34 structures' free energies by 0.3 kJ/mol on average (0.4% of a typical barrier), and by at most 3.", "separate_reactants": {"about": "The zero of every level is the cluster alone at 1 mol/L, and the etchant together with its waters at 1 mol/L, each in the continuum. Its metal has taken up no more water there, so the other levels include any that it then binds.", "cluster": {"centre": "Ga2", "centre's_charge": 0.8, "centre's_neighbours": [{"atoms": "Ga2–P3", "group": "PH₂, which leaves", "length_ang": 2.327, "bond_order": 0.96, "charge": -0.18}, {"atoms": "Ga2–O1", "group": "OH₂", "length_ang": 2.049, "bond_order": 0.36, "charge": -0.67, "hydrogen_bonds_accepted": 0, "angle_from_the_leaving_atom": 113}, {"atoms": "Ga2–Cl4", "group": "Cl", "length_ang": 2.227, "bond_order": 0.82, "charge": -0.43, "hydrogen_bonds_accepted": 0, "angle_from_the_leaving_atom": 118}, {"atoms": "Ga2–Cl5", "group": "Cl", "length_ang": 2.227, "bond_order": 0.81, "charge": -0.44, "hydrogen_bonds_accepted": 0, "angle_from_the_leaving_atom": 118}], "highest_filled_eV": -9.37, "lowest_empty_eV": 0.41}, "etchant_with_its_waters": {"molecules": "H₃PO₄ + 3 H₂O", "highest_filled_eV": -11.023, "imaginary_modes_counted_as_real_per_cm": ["14i"]}}, "mechanism": "binding first: the metal takes a new group, beside its waters or in place of one, and the bond breaks afterwards", "lowest_path_found": [{"point": "the reactants' complex", "molecules": "GaH₄POCl₂ + H₃PO₄ + 3 H₂O", "free_energy_at_25_C_kJ_per_mol": {"ωB97M-V": 8.7, "PBE0-D3(BJ)": -3.1, "r²SCAN-D4": -0.3, "LC-ωPBE-D3(BJ)": 2.5, "ωB97M-V in C-PCM": 0.2}, "energy_without_thermal_terms_by_ωB97M-V_kJ_per_mol": -55.6, "centre": "Ga2", "centre's_charge": 0.79, "centre's_neighbours": [{"atoms": "Ga2–P5", "group": "PH₂, which leaves", "length_ang": 2.333, "bond_order": 0.94, "charge": -0.19}, {"atoms": "Ga2–O1", "group": "OH₂", "length_ang": 1.961, "bond_order": 0.44, "charge": -0.72, "hydrogen_bonds_accepted": 0, "angle_from_the_leaving_atom": 113}, {"atoms": "Ga2–Cl3", "group": "Cl", "length_ang": 2.256, "bond_order": 0.76, "charge": -0.43, "hydrogen_bonds_accepted": 1, "angle_from_the_leaving_atom": 118}, {"atoms": "Ga2–Cl4", "group": "Cl", "length_ang": 2.234, "bond_order": 0.81, "charge": -0.44, "hydrogen_bonds_accepted": 0, "angle_from_the_leaving_atom": 116}]}, {"point": "saddle 1", "what": "Between the two ends of its descents, Ga2–O10 forms.", "unstable_mode_per_cm": "61i", "that_mode_mostly_changes": ["Ga2–O10"], "free_energy_at_25_C_kJ_per_mol": {"ωB97M-V": 38.5, "PBE0-D3(BJ)": 37.4, "r²SCAN-D4": 34.3, "LC-ωPBE-D3(BJ)": 42.5, "ωB97M-V in C-PCM": 35.3}, "energy_without_thermal_terms_by_ωB97M-V_kJ_per_mol": -31.8, "centre": "Ga2", "centre's_charge": 0.76, "centre's_neighbours": [{"atoms": "Ga2–P5", "group": "PH₂, which leaves", "length_ang": 2.326, "bond_order": 0.96, "charge": -0.17}, {"atoms": "Ga2–Cl3", "group": "Cl", "length_ang": 2.322, "bond_order": 0.69, "charge": -0.51, "hydrogen_bonds_accepted": 0, "angle_from_the_leaving_atom": 105}, {"atoms": "Ga2–Cl4", "group": "Cl", "length_ang": 2.256, "bond_order": 0.77, "charge": -0.42, "hydrogen_bonds_accepted": 1, "angle_from_the_leaving_atom": 129}, {"atoms": "Ga2–O10", "group": "O(P)", "length_ang": 2.462, "bond_order": 0.2, "charge": -1.01, "hydrogen_bonds_accepted": 0, "angle_from_the_leaving_atom": 80}, {"atoms": "Ga2–O11", "group": "OH₂", "length_ang": 2.034, "bond_order": 0.38, "charge": -0.66, "hydrogen_bonds_accepted": 1, "angle_from_the_leaving_atom": 118}]}, {"point": "intermediate 1", "what": "an intermediate with the bond whole, and a new group other than water on the metal", "molecules": "GaH₅P₂O₄Cl₂ + 4 H₂O", "free_energy_at_25_C_kJ_per_mol": {"ωB97M-V": -14.3, "PBE0-D3(BJ)": -26.2, "r²SCAN-D4": -24.6, "LC-ωPBE-D3(BJ)": -20.1, "ωB97M-V in C-PCM": -25.0}, "energy_without_thermal_terms_by_ωB97M-V_kJ_per_mol": -74.4, "centre": "Ga2", "centre's_charge": 0.77, "centre's_neighbours": [{"atoms": "Ga2–P5", "group": "PH₂, which leaves", "length_ang": 2.331, "bond_order": 0.95, "charge": -0.19}, {"atoms": "Ga2–Cl3", "group": "Cl", "length_ang": 2.261, "bond_order": 0.75, "charge": -0.43, "hydrogen_bonds_accepted": 1, "angle_from_the_leaving_atom": 118}, {"atoms": "Ga2–Cl4", "group": "Cl", "length_ang": 2.255, "bond_order": 0.77, "charge": -0.43, "hydrogen_bonds_accepted": 1, "angle_from_the_leaving_atom": 115}, {"atoms": "Ga2–O9", "group": "O(P)", "length_ang": 1.918, "bond_order": 0.49, "charge": -0.95, "hydrogen_bonds_accepted": 0, "angle_from_the_leaving_atom": 114}]}, {"point": "saddle 2", "what": "Between the two ends of its descents, H23 moves from O10 to O12 and H24 moves from O12 to P5.", "unstable_mode_per_cm": "1112i", "that_mode_mostly_changes": ["O12–H24", "P5–H24"], "free_energy_at_25_C_kJ_per_mol": {"ωB97M-V": 35.6, "PBE0-D3(BJ)": 14.2, "r²SCAN-D4": 11.2, "LC-ωPBE-D3(BJ)": 14.9, "ωB97M-V in C-PCM": 29.1}, "energy_without_thermal_terms_by_ωB97M-V_kJ_per_mol": -18.6, "centre": "Ga2", "centre's_charge": 0.83, "centre's_neighbours": [{"atoms": "Ga2–P5", "group": "PH₃, which leaves", "length_ang": 2.352, "bond_order": 0.81, "charge": 0.06}, {"atoms": "Ga2–Cl3", "group": "Cl", "length_ang": 2.22, "bond_order": 0.82, "charge": -0.43, "hydrogen_bonds_accepted": 0, "angle_from_the_leaving_atom": 111}, {"atoms": "Ga2–Cl4", "group": "Cl", "length_ang": 2.228, "bond_order": 0.8, "charge": -0.41, "hydrogen_bonds_accepted": 1, "angle_from_the_leaving_atom": 117}, {"atoms": "Ga2–O9", "group": "O(P)", "length_ang": 1.885, "bond_order": 0.54, "charge": -0.97, "hydrogen_bonds_accepted": 0, "angle_from_the_leaving_atom": 108}], "other_changing_bonds": [{"atoms": "P5–H24", "length_ang": 1.642, "bond_order": 0.59}, {"atoms": "O12–H24", "length_ang": 1.309, "bond_order": 0.33}], "other_imaginary_modes_counted_as_real_per_cm": ["15i"]}, {"point": "intermediate 2", "what": "an intermediate with the bond whole, and a new group other than water on the metal", "molecules": "GaH₅P₂O₄Cl₂ + 4 H₂O", "free_energy_at_25_C_kJ_per_mol": {"ωB97M-V": -4.0, "PBE0-D3(BJ)": -12.4, "r²SCAN-D4": -15.4, "LC-ωPBE-D3(BJ)": -23.8, "ωB97M-V in C-PCM": -10.2}, "energy_without_thermal_terms_by_ωB97M-V_kJ_per_mol": -63.5, "centre": "Ga2", "centre's_charge": 0.87, "centre's_neighbours": [{"atoms": "Ga2–P5", "group": "PH₃, which leaves", "length_ang": 2.392, "bond_order": 0.71, "charge": 0.34}, {"atoms": "Ga2–Cl3", "group": "Cl", "length_ang": 2.201, "bond_order": 0.84, "charge": -0.41, "hydrogen_bonds_accepted": 0, "angle_from_the_leaving_atom": 110}, {"atoms": "Ga2–Cl4", "group": "Cl", "length_ang": 2.201, "bond_order": 0.85, "charge": -0.4, "hydrogen_bonds_accepted": 0, "angle_from_the_leaving_atom": 109}, {"atoms": "Ga2–O10", "group": "O(P)", "length_ang": 1.863, "bond_order": 0.56, "charge": -0.97, "hydrogen_bonds_accepted": 0, "angle_from_the_leaving_atom": 109}], "imaginary_modes_counted_as_real_per_cm": ["9i"]}, {"point": "saddle 3", "what": "Between the two ends of its descents, Ga2–P5 breaks.", "unstable_mode_per_cm": "67i", "that_mode_mostly_changes": ["Ga2–P5"], "free_energy_at_25_C_kJ_per_mol": {"ωB97M-V": -6.6, "PBE0-D3(BJ)": -1.8, "r²SCAN-D4": -7.5, "LC-ωPBE-D3(BJ)": -11.8, "ωB97M-V in C-PCM": -11.0}, "energy_without_thermal_terms_by_ωB97M-V_kJ_per_mol": -66.3, "note": "By ωB97M-V, with the thermal terms, it lies under a neighbouring minimum, and so is no barrier from that side.", "centre": "Ga2", "centre's_charge": 0.99, "centre's_neighbours": [{"atoms": "Ga2–P5", "group": "PH₃, which leaves", "length_ang": 3.123, "bond_order": 0.22, "charge": 0.13}, {"atoms": "Ga2–O1", "group": "OH₂", "length_ang": 1.97, "bond_order": 0.43, "charge": -0.71, "hydrogen_bonds_accepted": 0, "angle_from_the_leaving_atom": 177}, {"atoms": "Ga2–Cl3", "group": "Cl", "length_ang": 2.2, "bond_order": 0.84, "charge": -0.41, "hydrogen_bonds_accepted": 0, "angle_from_the_leaving_atom": 83}, {"atoms": "Ga2–Cl4", "group": "Cl", "length_ang": 2.197, "bond_order": 0.84, "charge": -0.4, "hydrogen_bonds_accepted": 0, "angle_from_the_leaving_atom": 83}, {"atoms": "Ga2–O10", "group": "O(P)", "length_ang": 1.859, "bond_order": 0.55, "charge": -0.97, "hydrogen_bonds_accepted": 0, "angle_from_the_leaving_atom": 77}]}, {"point": "the products' complex", "molecules": "GaH₄PO₅Cl₂ + H₃P + 3 H₂O", "free_energy_at_25_C_kJ_per_mol": {"ωB97M-V": -18.1, "PBE0-D3(BJ)": -15.9, "r²SCAN-D4": -21.2, "LC-ωPBE-D3(BJ)": -24.2, "ωB97M-V in C-PCM": -15.4}, "energy_without_thermal_terms_by_ωB97M-V_kJ_per_mol": -72.7, "centre": "Ga2", "centre's_charge": 1.08, "centre's_neighbours": [{"atoms": "Ga2–P5", "group": "PH₃, which leaves", "length_ang": 5.851, "bond_order": 0, "charge": 0.05}, {"atoms": "Ga2–O1", "group": "OH₂", "length_ang": 1.912, "bond_order": 0.48, "charge": -0.72, "hydrogen_bonds_accepted": 0}, {"atoms": "Ga2–Cl3", "group": "Cl", "length_ang": 2.191, "bond_order": 0.86, "charge": -0.41, "hydrogen_bonds_accepted": 0}, {"atoms": "Ga2–Cl4", "group": "Cl", "length_ang": 2.188, "bond_order": 0.87, "charge": -0.4, "hydrogen_bonds_accepted": 0}, {"atoms": "Ga2–O8", "group": "O(P)", "length_ang": 1.854, "bond_order": 0.57, "charge": -0.97, "hydrogen_bonds_accepted": 0}], "imaginary_modes_counted_as_real_per_cm": ["23i"]}], "barrier": {"at_25_C_kJ_per_mol": {"ωB97M-V": 49.9, "PBE0-D3(BJ)": 40.4, "r²SCAN-D4": 35.8, "LC-ωPBE-D3(BJ)": 42.5, "ωB97M-V in C-PCM": 54.1}, "range_over_the_methods_kJ_per_mol": 18.3, "that_range_as_percent_of_ωB97M-V's_barrier": 37, "by_ωB97M-V_it_runs": "from intermediate 1 to saddle 2", "its_parts_by_ωB97M-V_kJ_per_mol": {"energy_in_a_vacuum": 101.9, "the_continuum": -46.2, "zero_point_energy": -7.2, "thermal_enthalpy": -1.9, "minus_T_times_entropy": 3.2}, "the_same_rise_by_the_structures'_B3LYP-D4_kJ_per_mol": 37.3}, "rates": [{"celsius": 25, "barrier_by_ωB97M-V_kJ_per_mol": 49.9, "log10_of_the_rate_per_second_with_1_mol_per_L_of_etchant": {"ωB97M-V": 4.1, "PBE0-D3(BJ)": 5.7, "r²SCAN-D4": 6.5, "LC-ωPBE-D3(BJ)": 5.3, "ωB97M-V in C-PCM": 3.3}}, {"celsius": 80, "barrier_by_ωB97M-V_kJ_per_mol": 50.5, "log10_of_the_rate_per_second_with_1_mol_per_L_of_etchant": {"ωB97M-V": 5.4, "PBE0-D3(BJ)": 5.6, "r²SCAN-D4": 6.0, "LC-ωPBE-D3(BJ)": 4.8, "ωB97M-V in C-PCM": 4.8}}, {"celsius": 160, "barrier_by_ωB97M-V_kJ_per_mol": 67.5, "log10_of_the_rate_per_second_with_1_mol_per_L_of_etchant": {"ωB97M-V": 4.8, "PBE0-D3(BJ)": 4.9, "r²SCAN-D4": 5.3, "LC-ωPBE-D3(BJ)": 4.3, "ωB97M-V in C-PCM": 5.2}}], "another_path": {"mechanism": "binding first: the metal takes a new group, beside its waters or in place of one, and the bond breaks afterwards", "points": ["the reactants' complex", {"point": "saddle 4", "what": "Between the two ends of its descents, H15 moves from O10 to P5.", "unstable_mode_per_cm": "1048i", "that_mode_mostly_changes": ["O10–H15", "P5–H15"], "free_energy_at_25_C_kJ_per_mol": {"ωB97M-V": 56.8, "PBE0-D3(BJ)": 33.1, "r²SCAN-D4": 30.3, "LC-ωPBE-D3(BJ)": 37.0, "ωB97M-V in C-PCM": 52.6}, "energy_without_thermal_terms_by_ωB97M-V_kJ_per_mol": -3.6, "centre": "Ga2", "centre's_charge": 0.85, "centre's_neighbours": [{"atoms": "Ga2–P5", "group": "PH₃, which leaves", "length_ang": 2.349, "bond_order": 0.81, "charge": 0.07}, {"atoms": "Ga2–O1", "group": "OH₂", "length_ang": 1.935, "bond_order": 0.47, "charge": -0.72, "hydrogen_bonds_accepted": 0, "angle_from_the_leaving_atom": 108}, {"atoms": "Ga2–Cl3", "group": "Cl", "length_ang": 2.211, "bond_order": 0.85, "charge": -0.41, "hydrogen_bonds_accepted": 0, "angle_from_the_leaving_atom": 116}, {"atoms": "Ga2–Cl4", "group": "Cl", "length_ang": 2.216, "bond_order": 0.83, "charge": -0.42, "hydrogen_bonds_accepted": 0, "angle_from_the_leaving_atom": 112}], "other_changing_bonds": [{"atoms": "P5–H15", "length_ang": 1.62, "bond_order": 0.61}, {"atoms": "O10–H15", "length_ang": 1.312, "bond_order": 0.32}]}, {"point": "intermediate 3", "what": "an intermediate with the bond whole, and no new group other than water on the metal", "molecules": "GaH₉PO₃Cl₂⁺ + H₂PO₄⁻ + H₂O", "free_energy_at_25_C_kJ_per_mol": {"ωB97M-V": 11.3, "PBE0-D3(BJ)": 18.5, "r²SCAN-D4": 2.9, "LC-ωPBE-D3(BJ)": 6.8, "ωB97M-V in C-PCM": 0.9}, "energy_without_thermal_terms_by_ωB97M-V_kJ_per_mol": -61.7, "centre": "Ga2", "centre's_charge": 0.89, "centre's_neighbours": [{"atoms": "Ga2–P5", "group": "PH₃, which leaves", "length_ang": 2.507, "bond_order": 0.57, "charge": 0.3}, {"atoms": "Ga2–Cl3", "group": "Cl", "length_ang": 2.325, "bond_order": 0.67, "charge": -0.51, "hydrogen_bonds_accepted": 0, "angle_from_the_leaving_atom": 91}, {"atoms": "Ga2–Cl4", "group": "Cl", "length_ang": 2.311, "bond_order": 0.69, "charge": -0.5, "hydrogen_bonds_accepted": 0, "angle_from_the_leaving_atom": 91}, {"atoms": "Ga2–O11", "group": "OH₂", "length_ang": 2.049, "bond_order": 0.37, "charge": -0.71, "hydrogen_bonds_accepted": 0, "angle_from_the_leaving_atom": 89}, {"atoms": "Ga2–O12", "group": "OH₂", "length_ang": 2.115, "bond_order": 0.33, "charge": -0.7, "hydrogen_bonds_accepted": 0, "angle_from_the_leaving_atom": 87}, {"atoms": "Ga2–O13", "group": "OH₂", "length_ang": 2.05, "bond_order": 0.37, "charge": -0.69, "hydrogen_bonds_accepted": 0, "angle_from_the_leaving_atom": 174}]}, {"point": "saddle 5", "what": "Between the two ends of its descents, Ga2–O8 forms.", "unstable_mode_per_cm": "51i", "that_mode_mostly_changes": ["Ga2–O8"], "free_energy_at_25_C_kJ_per_mol": {"ωB97M-V": 26.7, "PBE0-D3(BJ)": 21.4, "r²SCAN-D4": 15.9, "LC-ωPBE-D3(BJ)": 11.3, "ωB97M-V in C-PCM": 13.3}, "energy_without_thermal_terms_by_ωB97M-V_kJ_per_mol": -36.4, "centre": "Ga2", "centre's_charge": 0.86, "centre's_neighbours": [{"atoms": "Ga2–P5", "group": "PH₃, which leaves", "length_ang": 2.382, "bond_order": 0.71, "charge": 0.36}, {"atoms": "Ga2–O1", "group": "OH", "length_ang": 1.866, "bond_order": 0.59, "charge": -0.82, "hydrogen_bonds_accepted": 2, "angle_from_the_leaving_atom": 113}, {"atoms": "Ga2–Cl3", "group": "Cl", "length_ang": 2.228, "bond_order": 0.8, "charge": -0.4, "hydrogen_bonds_accepted": 1, "angle_from_the_leaving_atom": 116}, {"atoms": "Ga2–Cl4", "group": "Cl", "length_ang": 2.259, "bond_order": 0.76, "charge": -0.46, "hydrogen_bonds_accepted": 0, "angle_from_the_leaving_atom": 102}, {"atoms": "Ga2–O8", "group": "O(P)", "length_ang": 2.626, "bond_order": 0.13, "charge": -1.04, "hydrogen_bonds_accepted": 0, "angle_from_the_leaving_atom": 66}]}, "intermediate 2", "saddle 3", "the products' complex"], "barrier_at_25_C_kJ_per_mol": {"ωB97M-V": 56.8, "PBE0-D3(BJ)": 36.2, "r²SCAN-D4": 30.5, "LC-ωPBE-D3(BJ)": 37.0, "ωB97M-V in C-PCM": 52.6}}, "net_reaction": {"about": "That bond's reaction with the neutral reagent, between separate molecules in the continuum with no explicit water, each at 1 mol/L but for water, which is pure. Against eight measured equilibria, ωB97M-V's net reactions are 28 kJ/mol (109%) too favourable for the four in which HF replaces a borate's OH, and 6 (47%) off on average for the rest.", "smiles": "O=P(O)(O)O + [OH2]->[Ga]([PH2])([Cl])[Cl] >> O=P(O)(O)[O][Ga](<-[OH2])([Cl])[Cl] + P", "free_energy_at_25_C_kJ_per_mol": {"ωB97M-V": -40.7, "PBE0-D3(BJ)": -33.1, "r²SCAN-D4": -41.4, "LC-ωPBE-D3(BJ)": -43.0, "CCSD(T)": -38.2, "ωB97M-V in C-PCM": -45.5}, "energy_without_thermal_terms_by_ωB97M-V_kJ_per_mol": -47.3}, "other_saddles_or_held_points": {"about": "These are the structures' own B3LYP-D4 energies, with no thermal terms, above the reactants' complex. None is on the paths above.", "list": [{"between": ["intermediate 2", "an intermediate with the bond whole, and a new group other than water on the metal"], "is_a_saddle": true, "energy_kJ_per_mol": 30.1, "changing_bonds_ang": ["O–H 1.16", "O–H 1.25"]}]}, "starts_in_the_search": 9825, "series": ["GaCl₂(H₂O) bound to an element of group V, in which what changes is the group that leaves", "GaCl₂(H₂O)–PH₂ with each etchant"], "structures_ang": {"the separate cluster": ["O 1.525 0.280 0.326", "Ga -0.293 0.586 -0.569", "P -1.892 -0.969 0.095", "Cl 0.382 0.533 -2.691", "Cl -0.582 2.704 0.054", "H 1.925 -0.589 0.137", "H 1.510 0.359 1.298", "H -1.016 -2.069 -0.121", "H -1.558 -0.834 1.471"], "the reactants' complex": ["O -0.519 0.762 -1.635", "Ga -0.314 2.276 -0.405", "Cl -2.478 2.606 0.142", "Cl 0.270 3.879 -1.848", "P 1.211 1.842 1.307", "O 0.855 -2.563 0.348", "P -0.595 -2.088 0.660", "O -1.352 -3.409 1.113", "O -0.502 -1.249 1.971", "O -1.293 -1.401 -0.464", "O 2.556 -0.824 -0.387", "O -2.418 0.370 2.511", "O 1.757 0.127 -2.869", "H 0.314 0.542 -2.142", "H -0.811 -0.095 -1.176", "H 1.501 3.210 1.550", "H 0.244 1.721 2.336", "H 1.532 -1.844 0.032", "H -1.592 -4.012 0.387", "H -1.283 -0.617 2.169", "H 2.418 -0.053 0.197", "H 2.336 -0.496 -1.290", "H -3.279 -0.078 2.520", "H -2.490 1.044 1.804", "H 2.251 0.874 -3.246", "H 1.683 -0.524 -3.585"], "saddle 1": ["O 1.066 -0.516 -3.742", "Ga 0.722 -0.730 1.950", "Cl 1.616 -0.080 3.993", "Cl 2.619 -0.985 0.756", "P -0.892 -2.319 2.479", "O -1.219 -0.306 -2.597", "P -1.104 0.118 -1.101", "O -2.572 0.483 -0.726", "O -0.315 1.503 -1.026", "O -0.455 -0.881 -0.207", "O 0.102 1.190 1.691", "O 2.170 1.052 -1.732", "O -2.815 0.825 1.825", "H 1.620 0.001 -3.113", "H 1.430 -1.415 -3.731", "H -0.120 -2.968 3.481", "H -0.534 -3.224 1.446", "H -0.322 -0.446 -3.081", "H -2.727 0.604 0.278", "H 0.650 1.430 -1.322", "H 0.571 1.841 2.243", "H 0.060 1.544 0.770", "H 2.813 1.770 -1.845", "H 2.495 0.509 -0.985", "H -1.888 1.039 2.045", "H -2.971 -0.035 2.250"], "intermediate 1": ["O 3.539 -0.277 0.516", "Ga -1.148 -0.639 -1.431", "Cl -2.387 -2.530 -1.406", "Cl 0.280 -0.857 -3.164", "P -2.278 1.397 -1.326", "O 1.592 -0.820 2.017", "P 0.173 -0.511 1.483", "O -0.182 0.994 1.645", "O 0.055 -0.949 0.030", "O -0.761 -1.294 2.440", "O 0.744 2.619 -0.063", "O -3.176 -1.612 1.656", "O 2.410 1.058 -1.569", "H 3.962 -1.088 0.192", "H 3.181 0.178 -0.289", "H -3.098 0.984 -0.241", "H -3.218 1.030 -2.327", "H 2.400 -0.600 1.390", "H 1.362 2.108 -0.645", "H 1.852 0.485 -2.132", "H -3.121 -1.995 0.758", "H 3.014 1.510 -2.180", "H -1.740 -1.414 2.146", "H -3.656 -2.269 2.185", "H 0.211 1.658 0.946", "H -0.012 2.836 -0.636"], "saddle 2": ["O -3.236 1.702 0.173", "Ga 1.115 -0.200 -1.775", "Cl 2.300 1.107 -3.123", "Cl -0.366 -1.336 -2.992", "P 2.532 -1.439 -0.365", "O 0.171 0.171 1.692", "P 0.277 1.433 0.756", "O -0.918 2.405 1.060", "O 0.079 0.954 -0.704", "O 1.568 2.129 1.047", "O -1.322 -1.806 0.992", "O 3.607 0.558 1.500", "O -2.917 -0.765 -0.981", "H -3.552 2.332 -0.493", "H -1.832 2.120 0.704", "H 3.431 -2.143 -1.187", "H 1.766 -2.471 0.206", "H -0.442 -0.589 1.394", "H -1.944 -1.500 0.288", "H -2.313 -0.827 -1.746", "H 3.571 0.243 2.420", "H -3.720 -1.238 -1.248", "H 2.844 1.217 1.392", "H 3.215 -0.425 0.730", "H -0.760 -2.469 0.561", "H -3.155 0.838 -0.301"], "intermediate 2": ["O -1.032 -1.165 -2.459", "Ga 0.874 2.064 -0.922", "Cl 1.048 1.926 -3.112", "Cl 1.781 3.902 -0.123", "P -1.433 1.995 -0.292", "O 1.967 -1.882 -0.298", "P 1.166 -0.723 0.387", "O 1.588 -0.900 1.884", "O -0.319 -0.793 0.168", "O 1.749 0.621 -0.131", "O -2.076 -0.654 2.245", "O 0.076 0.395 3.524", "O 1.526 -2.006 -2.836", "H -1.207 -0.294 -2.845", "H -0.863 -0.989 -1.502", "H -2.206 1.056 -0.986", "H -2.074 3.222 -0.520", "H 0.589 -1.676 -2.842", "H -1.644 1.735 1.068", "H -1.494 -0.781 1.456", "H -2.299 -1.548 2.543", "H -0.796 0.037 3.214", "H 0.166 0.109 4.447", "H 1.032 -0.374 2.564", "H 1.845 -1.937 -1.313", "H 2.037 -1.338 -3.320"], "saddle 3": ["O 1.038 -2.191 -0.730", "Ga 0.513 -0.451 -1.491", "Cl -1.423 -1.024 -2.363", "Cl 2.260 -0.117 -2.780", "P -0.294 2.375 -2.546", "O -1.143 -0.493 1.677", "P 0.181 0.369 1.554", "O 1.326 -0.196 2.324", "O -0.236 1.760 2.145", "O 0.473 0.589 0.049", "O -2.204 2.992 0.959", "O 2.962 -1.846 0.969", "O -0.946 -3.035 0.867", "H 0.319 -2.599 -0.173", "H 1.847 -2.108 -0.117", "H -0.431 2.625 -3.934", "H -1.519 2.978 -2.163", "H -1.077 -1.449 1.393", "H 0.522 3.501 -2.268", "H -0.996 2.232 1.669", "H -1.944 3.326 0.085", "H -2.929 2.371 0.778", "H 2.455 -1.193 1.521", "H 3.705 -1.349 0.595", "H -1.738 -3.386 0.425", "H -0.722 -3.682 1.556"], "the products' complex": ["O -1.056 0.790 1.557", "Ga -1.271 2.375 0.510", "Cl -3.402 2.881 0.559", "Cl 0.057 3.898 1.350", "P 0.612 -3.149 0.098", "O 0.540 -0.112 -1.496", "P -0.581 0.793 -2.151", "O -0.752 2.036 -1.238", "O -1.872 -0.113 -2.062", "O -0.326 1.165 -3.562", "O 2.491 1.158 -0.230", "O -2.127 -1.270 0.324", "O 1.376 0.225 2.113", "H -1.495 -0.021 1.154", "H -0.087 0.535 1.790", "H 1.042 -3.384 -1.232", "H 1.034 -4.402 0.611", "H 1.299 0.382 -1.067", "H 1.766 -2.431 0.498", "H -2.033 -0.554 -1.178", "H 3.400 0.932 -0.486", "H 2.435 2.125 -0.300", "H -2.968 -1.649 0.627", "H -1.466 -2.000 0.344", "H 1.507 -0.736 2.146", "H 1.876 0.528 1.319"], "saddle 4": ["O -0.456 1.365 -1.675", "Ga 0.898 2.402 -0.760", "Cl 0.266 4.496 -1.084", "Cl 2.769 1.939 -1.854", "P 0.983 1.688 1.476", "O -1.321 -2.769 2.432", "P -0.964 -1.612 1.394", "O -1.108 -2.344 -0.002", "O -1.957 -0.517 1.594", "O 0.504 -1.196 1.585", "O -2.608 1.260 -0.291", "O 0.222 -1.154 -1.954", "O 2.406 -1.372 -0.451", "H -1.346 1.328 -1.161", "H 0.725 0.096 1.632", "H 0.059 2.473 2.190", "H 2.214 2.135 1.991", "H -0.722 -3.535 2.414", "H -0.649 -1.901 -0.779", "H -0.192 0.407 -1.846", "H -2.409 0.579 0.408", "H -3.375 0.922 -0.777", "H 0.249 -1.562 -2.833", "H 1.132 -1.251 -1.552", "H 1.822 -1.365 0.341", "H 2.859 -0.513 -0.437"], "intermediate 3": ["O 1.596 2.431 0.689", "Ga 1.081 -1.462 0.250", "Cl 0.717 -3.470 1.364", "Cl 3.258 -1.052 0.908", "P 1.871 -2.670 -1.800", "O -1.042 1.780 1.298", "P -1.945 1.759 0.095", "O -3.435 1.337 0.498", "O -2.035 3.279 -0.396", "O -1.565 0.848 -1.043", "O 1.082 0.292 -0.809", "O -0.870 -1.650 -0.545", "O 0.265 -0.438 1.829", "H 2.164 2.258 1.456", "H -3.797 1.822 1.260", "H 2.871 -3.625 -1.543", "H 0.932 -3.430 -2.523", "H -1.298 -0.763 -0.720", "H -2.554 3.412 -1.208", "H 0.162 0.576 -1.052", "H -1.467 -2.141 0.042", "H -0.261 0.396 1.623", "H 0.675 2.358 1.030", "H 2.465 -1.906 -2.822", "H 1.432 1.060 -0.268", "H -0.302 -0.998 2.384"], "saddle 5": ["O -1.267 -1.379 -0.561", "Ga 0.334 -2.157 -0.001", "Cl 1.869 -2.452 -1.588", "Cl -0.265 -4.259 0.567", "P 1.105 -1.267 2.069", "O 1.240 2.124 -1.987", "P 0.382 1.473 -0.847", "O 1.064 0.363 -0.120", "O -0.953 0.963 -1.510", "O 0.042 2.723 0.027", "O -2.461 -0.265 1.662", "O -1.323 2.141 2.116", "O 2.227 0.250 -3.508", "H -1.848 -2.012 -1.013", "H -1.166 0.007 -1.213", "H 1.122 -2.182 3.136", "H 0.329 -0.202 2.544", "H 1.653 1.438 -2.611", "H 2.415 -0.775 2.024", "H -0.517 2.515 0.865", "H -3.411 -0.199 1.487", "H -2.078 -0.683 0.852", "H -2.035 2.779 2.278", "H -1.777 1.269 1.950", "H 3.181 0.339 -3.662", "H 2.137 -0.551 -2.955"]}, "run_times": ["search by a learned potential (OrbMol-v2) plus a model of solvation (26 atoms): 614 s on 32 vCPUs (AMD EPYC).", "convergence of saddles, with the descents to their ends, by B3LYP-D4 in C-PCM water, in PySCF, 9 runs (26 atoms): 622 to 1,556 s each on 16 vCPUs (AMD EPYC, Intel Xeon).", "relaxation of the lowest candidates by B3LYP-D4 in C-PCM water, in PySCF, 9 runs (26 atoms): 126 to 762 s each on 16 vCPUs (AMD EPYC, Intel Xeon).", "search by a learned potential (OrbMol-v2) plus a model of solvation, 5 runs (13 to 26 atoms): 119 to 1,965 s each on 16 vCPUs (AMD EPYC, Intel Xeon).", "vibrations by B3LYP-D4 in C-PCM water, in PySCF, 12 runs (26 atoms): 613 to 933 s each on 32 vCPUs (AMD EPYC).", "def2-TZVPD single points in PySCF, in four functionals in SMD water, and in ωB97M-V also in C-PCM and a vacuum, 15 runs (26 atoms): 594 to 903 s each on 8 vCPUs (AMD EPYC, Intel Xeon).", "search by a learned potential (OrbMol-v2) plus a model of solvation, 3 runs (4 to 9 atoms): 14 to 281 s each on 4 vCPUs (AMD EPYC).", "relaxation of the lowest candidates by B3LYP-D4 in C-PCM water, in PySCF, 5 runs (4 to 17 atoms): 14 to 276 s each on 4 vCPUs (AMD EPYC, Intel Xeon).", "vibrations by B3LYP-D4 in C-PCM water, in PySCF, 3 runs (4 to 9 atoms): 8 to 290 s each on 4 vCPUs (AMD EPYC).", "vibrations by B3LYP-D4 in C-PCM water, in PySCF, 3 runs (13 to 17 atoms): 212 to 265 s each on 16 vCPUs (AMD EPYC).", "def2-TZVPD single points in PySCF, in four functionals in SMD water, and in ωB97M-V also in C-PCM and a vacuum, 6 runs (4 to 17 atoms): 18 to 440 s each on 4 vCPUs (AMD EPYC, Intel Xeon).", "relaxation of the lowest candidates by B3LYP-D4 in C-PCM water, in PySCF (13 atoms): 165 s on 8 vCPUs (AMD EPYC)."]}